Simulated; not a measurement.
{"formula": "Hf3SbS8", "space_group": "R-3m", "property": "Bader charges", "method": {"name": "r²SCAN+rVV10, with Bader's analysis of the density", "program": "our DFT code", "known_error": "In our tests on over 100 crystals, our DFT code's and VASP's mean charges of an element differed by 0.01 e in the median, and by about 0.3 e at most, in perchlorates, where our DFT code's match a calculation with all the electrons."}, "notes": ["Sites are numbered by element in the order of the structure's list, and are given only where an element's atoms differ by 0.05 e or more.", "A Bader charge is not an oxidation state: in a salt it's usually smaller, and in an alloy it also counts how the atoms share the space.", "Our own script averages the atoms' charges, and gives any maximum of the density on a bond between two like atoms of a non-metal or metalloid to those atoms.", "Electrons between the atoms, as in an electride, count as an atom's unless the density has a maximum there.", "The values leave out spin–orbit coupling."], "structure": {"cell": {"a": 7.351, "c": 17.873}, "sites": [["Hf", "9d", 0.5, 0, 0.5], ["Sb", "3b", 0, 0, 0.5], ["S", "6c", 0, 0, 0.2463], ["S", "18h", 0.1639, 0.8361, 0.0863]], "relaxed_in": "r²SCAN+rVV10", "starting_structure": "a calculated one from the Alexandria database"}, "values": {"mean_charges_e": {"Hf": 2.25, "Sb": 1.54, "S": -1.03}, "charges_of_unlike_sites_e": {"S1": -1.13, "S2": -1.0}, "mean_basin_volumes_Å3": {"Hf": 12.2, "Sb": 16.3, "S": 28.3}}, "ground_state": {"method": "r²SCAN+rVV10", "program": "our DFT code", "energy_above_hull_meV_per_atom": 49, "magnetic_order": "none"}, "notes_on_the_results": {"notes": ["The remaining notes are on the crystal's structure and ground state.", "The crystal's relaxation began in space group C2/m with 12 atoms in the primitive cell, and ended within 0.03 Å of the higher symmetry of space group R-3m.", "The ground state's Fermi level lies about 0.4 eV below a gap of about 0.6 eV, with 1 hole between them for every 12 atoms."]}, "run_times": {"this_property": ["Our DFT code, r²SCAN+rVV10 single point with Bader charges (12 atoms, 7×7×7 k-mesh): 35 s on 16 vCPUs (Intel Xeon)."]}}